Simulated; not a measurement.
{"material": "amorphous SiO₂/largely crystalline HfO₂ with an oxide layer of 50% Mo and 50% Pm", "family": "dipole layers between amorphous silica and largely crystalline hafnia", "design": {"dopant": "Mo", "codopant": "Pm", "share": 50}, "added_cations_1e14_per_cm2": {"Mo": 3.63, "Pm": 3.63}, "method": "Learned potentials made this structure. NEP89 quenched the two films, and PET-MAD relaxed them, and then, with every mass set to 25 u, melted the middle of the stack at 5000 K, held it at 3200 K for 4.5 ps, cooled it to 1400 K in 9 ps and then to 100 K, and relaxed it. r²SCAN in our DFT code at 500 eV (PAW, Γ point, dipole correction) then relaxed it for up to 12 steps, towards 0.12 eV/Å. Atoms tagged 0 stayed where the potentials put them, and those tagged 2 moved as one body. The undoped stacks' and crystalline oxides' values were calculated beforehand in our DFT code, with the same PAW files. A threshold shift is the vacuum step of a blank, which is the same stack with a layer of HfO₂, less this stack's. The learned potential is poor for open 4f shells, so it melted La in place of Pm, and only the DFT relaxation tells the two apart. There Pm is trivalent, with its 4f electrons held in the core, so their levels are left out of the gap.", "check_against_measurements": "This method missed its check: for six elements, differences between mean shifts were 0.32 V off, where 0.25 was allowed and predicting no change gives 0.44. That supports a large change's direction, and not its size. The other quantities are unchecked. No measured shift was compared for Mo. No measured shift was compared for Pm.", "limits": "There is no silicon channel, gate metal or fixed charge, and the layer was put at the interface by hand. The potentials have no explicit long-range electrostatics. PET-MAD's energies favour large dipoles more than r²SCAN's do, so it probably exaggerates differences between layers. The slab's free faces can set its gap. The melt's height is fixed by an assumed volume for each oxide, which the added thickness mostly repeats.", "note": "This is one small glass. Its step scatters from glass to glass by 0.6 to 1.2 V, depending on the layer, so only the mean of many is a prediction. A state's shares are as our DFT code divides it among the atoms, and another division would give other shares.", "caution": "Some of these results are doubtful; see the notes after them.", "zero_of_the_shifts": "The blank only adds HfO₂ to HfO₂, which should shift nothing, yet its vacuum step lies 0.26 ± 0.05 V from that of the stack with no layer, for an unknown cause. So the zero of these shifts is unsure by about that much, and those from the blank were mostly more negative than the measured ones.", "threshold_shift_of_all_cells_V": {"mean": -0.366, "standard_error": 0.074, "cells": 124, "mean_from_the_stack_with_no_layer": -0.095}, "r2SCAN": {"vacuum_step_hafnia_less_silica_eV": -0.472, "slab_gap_eV": 3.044, "highest_filled_state_shares": {"O": 0.95, "Si": 0.0, "Hf": 0.05, "Mo": 0.0, "Pm": 0.0}, "lowest_empty_state_shares": {"O": 0.41, "Si": 0.01, "Hf": 0.0, "Mo": 0.55, "Pm": 0.02}, "threshold_shift_V": -1.205, "largest_force_left_eV_per_angstrom": 0.739, "dopants": {"Mo": {"effective_coordination_number": 3.82, "oxygen_bond_angstrom": 1.767, "share_of_its_oxygens_on_Si": 0.12, "share_of_its_oxygens_on_Hf": 0.19}, "Pm": {"effective_coordination_number": 5.76, "oxygen_bond_angstrom": 2.384, "share_of_its_oxygens_on_Si": 0.0, "share_of_its_oxygens_on_Hf": 0.62}}, "Si_O_Si_bridges": 47, "oxygens_on_one_Si": 2, "O_O_bonds": 0}, "structure_from_the_learned_potentials": {"cell_angstrom": [10.5, 10.5, 30.0], "elements": "O O O O Si O O Si Si Si O O Si O O O O Si Si O O O O O Si Si O Si O O O O O Si Si Si O Si Si Si Si O O O O O O Si O O O O O O O O O O Si Si Si O O Si O O Si O O O Si O O O Hf O O Hf O O O Hf O O Hf O Hf Hf O O O O Hf Hf Hf O O O Hf Hf O O O O O O O Hf Hf Hf Hf O O Hf Hf O O O O Hf O O Hf Hf O Hf O Hf O O O Hf O O O O O O Hf O O O O O Mo Mo Pm O O O O O Pm Mo Mo O O O O O O O Pm O O O O O O Pm", "tags": "01001011111001110110111010011010100000000111001001101010000100000110111021211212122221222112111221122222221111111222111112112112121212122222121111111111111111111111111111", "positions_angstrom": [[6.782, 2.084, 7.375], [9.38, 8.365, 10.44], [2.41, 1.189, 8.172], [6.141, 0.869, 5.135], [1.16, 6.458, 11.873], [6.708, 7.78, 6.403], [5.247, 7.414, 12.181], [10.373, 0.862, 11.4], [10.415, 5.195, 9.634], [6.851, 7.149, 11.987], [2.44, 3.046, 11.866], [4.824, 8.987, 5.256], [7.979, 6.825, 6.822], [5.018, 2.361, 11.813], [4.488, 6.139, 9.92], [0.921, 6.295, 10.28], [10.348, 5.186, 8.057], [2.44, 0.344, 9.586], [8.474, 7.234, 9.707], [9.706, 1.882, 7.777], [1.298, 0.72, 10.657], [8.03, 8.084, 12.671], [8.947, 5.723, 10.095], [5.014, 4.557, 7.572], [5.194, 0.935, 11.039], [10.426, 5.354, 6.442], [1.465, 5.712, 5.99], [0.891, 3.505, 11.786], [2.204, 9.303, 9.159], [2.702, 5.34, 8.267], [0.341, 3.771, 10.271], [10.083, 3.88, 5.885], [10.49, 2.238, 12.297], [9.359, 0.531, 8.612], [7.016, 2.098, 5.762], [4.957, 0.007, 5.863], [5.346, 5.989, 5.313], [6.513, 0.741, 8.232], [1.21, 9.049, 7.895], [5.143, 7.518, 5.923], [9.977, 2.309, 6.231], [7.012, 7.309, 10.382], [9.919, 10.097, 12.337], [4.37, 1.462, 14.745], [9.336, 6.486, 5.946], [7.905, 10.429, 8.25], [3.813, 0.482, 10.37], [2.366, 6.455, 7.14], [0.948, 1.643, 5.896], [5.543, 10.453, 12.295], [6.211, 1.045, 9.798], [7.331, 5.355, 7.011], [0.177, 7.55, 12.556], [8.602, 1.874, 5.422], [3.988, 3.6, 9.824], [1.222, 7.476, 7.686], [6.362, 3.542, 5.362], [3.753, 7.246, 6.786], [2.174, 0.802, 6.576], [4.169, 6.39, 11.51], [5.979, 4.816, 6.292], [10.334, 9.829, 8.171], [5.356, 10.391, 7.461], [4.13, 4.898, 8.888], [1.809, 9.721, 6.548], [2.709, 6.919, 11.952], [3.932, 3.483, 11.449], [3.577, 0.885, 5.756], [9.317, 0.945, 10.178], [4.321, 4.888, 12.162], [9.497, 8.554, 12.05], [8.545, 7.534, 8.141], [7.672, 5.549, 23.038], [2.444, 6.964, 21.209], [2.42, 6.668, 23.335], [4.146, 4.471, 19.025], [9.383, 6.932, 21.218], [9.422, 1.416, 23.336], [2.399, 1.67, 21.026], [7.67, 8.075, 22.846], [9.397, 9.46, 20.958], [4.17, 4.084, 24.435], [4.162, 2.828, 22.852], [5.921, 8.041, 24.798], [2.42, 1.419, 23.336], [2.473, 4.249, 21.028], [5.922, 6.667, 23.33], [4.17, 9.333, 24.433], [2.423, 5.234, 24.865], [6.037, 6.919, 21.067], [2.431, 9.493, 20.86], [0.667, 8.074, 22.849], [9.356, 0.45, 19.55], [4.167, 3.092, 20.727], [5.944, 0.47, 19.497], [5.924, 5.232, 24.859], [0.668, 2.825, 22.854], [4.122, 9.742, 18.929], [5.882, 5.651, 19.449], [5.922, 1.417, 23.335], [9.421, 2.789, 24.807], [2.418, 8.041, 24.804], [5.92, 10.481, 24.861], [2.422, 10.483, 24.863], [4.17, 0.302, 23.043], [7.67, 2.825, 22.851], [0.641, 9.83, 19.139], [9.507, 5.624, 19.498], [7.642, 3.146, 20.774], [0.719, 3.085, 20.783], [4.133, 8.431, 20.722], [4.128, 7.045, 19.261], [5.868, 1.661, 21.204], [0.67, 9.33, 24.434], [7.671, 9.329, 24.432], [9.422, 10.48, 24.863], [5.832, 4.189, 20.985], [5.9, 9.452, 20.874], [5.116, 4.121, 14.856], [2.365, 0.495, 19.271], [9.427, 1.66, 21.231], [7.671, 0.3, 23.045], [2.427, 5.733, 19.572], [7.718, 8.293, 20.65], [9.42, 8.038, 24.801], [0.667, 8.39, 20.718], [4.301, 1.8, 19.154], [7.672, 4.083, 24.431], [7.654, 9.78, 19.085], [9.42, 5.232, 24.861], [0.441, 1.836, 19.214], [0.671, 4.081, 24.438], [9.49, 4.175, 20.936], [5.92, 2.792, 24.803], [9.55, 5.082, 17.497], [0.671, 0.298, 23.043], [0.673, 5.547, 23.045], [2.42, 2.792, 24.808], [9.423, 6.666, 23.332], [4.162, 8.077, 22.849], [6.175, 6.739, 14.956], [4.17, 5.551, 23.044], [8.073, 7.105, 19.025], [1.843, 4.12, 15.841], [6.415, 5.142, 14.312], [1.775, 5.931, 15.824], [4.459, 7.764, 16.913], [3.044, 6.709, 14.92], [0.675, 6.927, 19.345], [6.06, 0.807, 17.301], [7.642, 1.778, 19.344], [7.758, 9.076, 16.245], [4.131, 2.598, 16.861], [7.65, 0.312, 16.517], [4.464, 10.432, 13.889], [7.012, 5.605, 12.555], [0.843, 4.972, 12.549], [2.298, 1.521, 17.423], [2.886, 10.042, 13.429], [0.882, 4.366, 19.113], [7.628, 1.076, 15.008], [0.227, 6.644, 15.483], [0.16, 2.998, 17.234], [7.833, 4.644, 15.179], [7.615, 4.597, 19.313], [4.985, 9.272, 15.112], [2.423, 6.373, 17.447], [9.179, 0.933, 17.319], [6.0, 6.292, 17.498], [8.239, 6.711, 16.619]]}, "structure_after_r2SCAN": {"cell_angstrom": [10.5, 10.5, 30.0], "elements": "O O O O Si O O Si Si Si O O Si O O O O Si Si O O O O O Si Si O Si O O O O O Si Si Si O Si Si Si Si O O O O O O Si O O O O O O O O O O Si Si Si O O Si O O Si O O O Si O O O Hf O O Hf O O O Hf O O Hf O Hf Hf O O O O Hf Hf Hf O O O Hf Hf O O O O O O O Hf Hf Hf Hf O O Hf Hf O O O O Hf O O Hf Hf O Hf O Hf O O O Hf O O O O O O Hf O O O O O Mo Mo Pm O O O O O Pm Mo Mo O O O O O O O Pm O O O O O O Pm", "tags": "01001011111001110110111010011010100000000111001001101010000100000110111021211212122221222112111221122222221111111222111112112112121212122222121111111111111111111111111111", "positions_angstrom": [[6.782, 2.084, 7.375], [9.48, 8.362, 10.402], [2.41, 1.189, 8.172], [6.141, 0.869, 5.135], [1.213, 6.437, 11.899], [6.708, 7.78, 6.403], [5.337, 7.38, 12.168], [10.435, 0.885, 11.378], [10.485, 5.206, 9.635], [6.939, 7.216, 11.972], [2.475, 3.059, 11.872], [4.824, 8.987, 5.256], [7.979, 6.825, 6.822], [5.002, 2.281, 11.814], [4.487, 6.125, 9.935], [1.004, 6.292, 10.293], [10.348, 5.186, 8.057], [2.49, 0.328, 9.58], [8.542, 7.237, 9.706], [9.706, 1.882, 7.777], [1.361, 0.768, 10.634], [8.073, 8.242, 12.587], [9.024, 5.736, 10.11], [5.014, 4.557, 7.572], [5.24, 0.876, 11.036], [10.426, 5.354, 6.442], [1.465, 5.712, 5.99], [0.93, 3.512, 11.769], [2.21, 9.296, 9.15], [2.702, 5.34, 8.267], [0.418, 3.773, 10.238], [10.083, 3.88, 5.885], [10.52, 2.255, 12.269], [9.359, 0.531, 8.612], [7.016, 2.098, 5.762], [4.957, 0.007, 5.863], [5.346, 5.989, 5.313], [6.513, 0.741, 8.232], [1.21, 9.049, 7.895], [5.143, 7.518, 5.923], [9.977, 2.309, 6.231], [7.076, 7.315, 10.362], [10.06, 10.098, 12.3], [5.673, 1.579, 14.769], [9.336, 6.486, 5.946], [7.905, 10.429, 8.25], [3.868, 0.365, 10.377], [2.366, 6.455, 7.14], [0.948, 1.643, 5.896], [5.797, 10.413, 12.22], [6.213, 1.08, 9.775], [7.331, 5.355, 7.011], [0.202, 7.526, 12.565], [8.602, 1.874, 5.422], [3.998, 3.585, 9.812], [1.222, 7.476, 7.686], [6.362, 3.542, 5.362], [3.753, 7.246, 6.786], [2.174, 0.802, 6.576], [4.242, 6.342, 11.555], [5.979, 4.816, 6.292], [10.334, 9.829, 8.171], [5.356, 10.391, 7.461], [4.13, 4.898, 8.888], [1.809, 9.721, 6.548], [2.774, 6.854, 12.033], [3.973, 3.453, 11.443], [3.577, 0.885, 5.756], [9.352, 0.94, 10.176], [4.419, 4.832, 12.152], [9.582, 8.583, 12.011], [8.545, 7.534, 8.141], [9.449, 5.453, 22.893], [4.202, 6.874, 21.07], [4.197, 6.572, 23.19], [5.91, 4.29, 18.823], [11.15, 6.837, 21.065], [11.199, 1.321, 23.191], [4.162, 1.574, 20.895], [9.447, 7.98, 22.701], [11.172, 9.372, 20.813], [5.947, 3.989, 24.29], [5.939, 2.732, 22.706], [7.697, 7.945, 24.652], [4.197, 1.324, 23.191], [4.244, 4.151, 20.877], [7.699, 6.571, 23.184], [5.946, 9.238, 24.288], [4.2, 5.138, 24.719], [7.842, 6.819, 20.887], [4.215, 9.414, 20.714], [2.444, 7.979, 22.703], [11.14, 0.359, 19.415], [5.929, 2.969, 20.602], [7.741, 0.367, 19.367], [7.7, 5.137, 24.713], [2.445, 2.73, 22.708], [5.86, 9.547, 18.696], [7.591, 5.536, 19.298], [7.698, 1.321, 23.189], [11.198, 2.694, 24.661], [4.195, 7.946, 24.659], [7.697, 10.385, 24.716], [4.198, 10.387, 24.717], [5.947, 0.206, 22.897], [9.447, 2.729, 22.705], [2.418, 9.714, 18.99], [11.284, 5.524, 19.3], [9.408, 3.076, 20.638], [2.475, 2.988, 20.646], [5.889, 8.327, 20.589], [5.858, 6.885, 19.172], [7.655, 1.561, 21.065], [2.447, 9.234, 24.288], [9.448, 9.234, 24.286], [11.198, 10.384, 24.718], [7.574, 4.087, 20.847], [7.66, 9.345, 20.702], [6.475, 4.304, 15.279], [4.108, 0.417, 19.132], [11.2, 1.574, 21.088], [9.448, 0.204, 22.899], [4.171, 5.616, 19.427], [9.518, 8.179, 20.48], [11.197, 7.942, 24.656], [2.44, 8.286, 20.579], [6.06, 1.613, 19.068], [9.449, 3.987, 24.286], [9.436, 9.702, 18.924], [11.196, 5.136, 24.715], [2.224, 1.713, 19.098], [2.448, 3.986, 24.292], [11.26, 4.088, 20.767], [7.696, 2.697, 24.657], [11.272, 4.975, 17.312], [2.448, 0.203, 22.898], [2.45, 5.451, 22.899], [4.196, 2.696, 24.663], [11.2, 6.57, 23.186], [5.939, 7.981, 22.703], [7.317, 7.044, 15.04], [5.947, 5.455, 22.898], [9.996, 7.091, 18.808], [3.144, 4.194, 15.554], [7.519, 5.436, 14.446], [3.24, 5.972, 15.742], [6.028, 7.736, 16.961], [4.432, 6.649, 14.704], [2.463, 6.815, 19.216], [7.822, 0.768, 17.167], [9.41, 1.7, 19.213], [9.495, 9.021, 16.104], [5.988, 2.489, 16.902], [9.438, 0.262, 16.398], [5.196, 10.532, 14.046], [7.296, 5.725, 12.603], [0.846, 4.959, 12.537], [4.052, 1.568, 17.345], [3.501, 10.459, 14.001], [2.64, 4.249, 18.941], [9.399, 1.032, 14.899], [1.729, 6.837, 15.502], [1.982, 2.888, 17.129], [9.181, 5.059, 14.828], [9.361, 4.553, 19.189], [5.811, 9.314, 15.154], [4.164, 6.278, 17.312], [10.981, 0.883, 17.187], [7.774, 6.328, 17.431], [9.937, 6.678, 16.524]]}, "notes_on_the_results": {"known_limit": "Where our DFT code holds a lanthanide's 4f shell in the core, it uses pslibrary's PAW files with an added f projector. That projector was set by agreement with VASP, so a repeat in VASP isn't wholly independent. "}, "run_times": ["melt and quench of 2 cells with the learned potential PET-MAD, 64 runs (170 atoms): 2,472 to 7,018 s each on 4 vCPUs (AMD EPYC, Intel Xeon).", "r²SCAN relaxation in our DFT code, 126 runs (170 atoms): 130 to 1,284 s each on 16 vCPUs (AMD EPYC, Intel Xeon).", "HSE06 single point in our DFT code, 4 runs (170 atoms): 498 to 1,972 s each on 16 vCPUs (AMD EPYC, Intel Xeon)."]}